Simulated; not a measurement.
{"formula": "C12H36AlCl3O6S6", "space_group": "R-3", "property": "relaxed structure and formation energy", "method": {"name": "r²SCAN+rVV10", "program": "dft", "known_error": "On molecular and organic crystals with hydrogen in our tests, none with a Hubbard U, it put 14 formation energies 0.1 eV per atom below their measured enthalpies, and made volumes 5% too small, on average. Its competing phases and elements may have used any of our builds. Put on one zero, their energies agreed within 0.13 meV per atom in nine of ten, but about one magnetic run in fifty ended in another state."}, "notes": ["The hull is built from a list of measured and predicted phases of these elements, in the same method. Most of those were relaxed by a learned potential and then loosely by DFT, which in a few left the potential's cell as it was.", "The formation energy leaves out zero-point energy, which matters with so much hydrogen.", "The cohesive energy is relative to free atoms, and not to free molecules.", "An organic compound can lie far above the hull and still keep, since its bonds change only over high barriers.", "The groups are judged by their atoms' distances, and leave out bonds to metals.", "A label such as H1 counts that element's sites, in the structure's order.", "Our list of phases has no other structure of this formula, so none was compared.", "The relaxed crystal is itself among the listed phases, one from the Materials Project.", "In a crystal of molecules, the gap in r²SCAN+rVV10 was typically 35 to 45% narrower than by G₀W₀ in our tests."], "structure": {"cell": {"a": 10.4, "c": 20.946}, "sites": [["Al", "3a", 0, 0, 0], ["H", "18f", 0.0376, 0.4147, 0.4794], ["H", "18f", 0.0449, 0.6119, 0.9597], ["H", "18f", 0.0164, 0.2052, 0.1831], ["H", "18f", 0.0198, 0.7714, 0.6803], ["H", "18f", 0.0438, 0.1871, 0.3915], ["H", "18f", 0.0381, 0.775, 0.4948], ["C", "18f", 0.0121, 0.2622, 0.3691], ["C", "18f", 0.0255, 0.2955, 0.153], ["O", "18f", 0.0327, 0.8687, 0.9491], ["S", "18f", 0.0532, 0.48, 0.7439], ["Cl", "3b", 0, 0, 0.5], ["Cl", "6c", 0, 0, 0.2502]], "relaxed_in": "r²SCAN+rVV10", "before_relaxation": {"source": "a measured one from the Crystallography Open Database", "space_group": "R-3", "cell": {"a": 10.376, "c": 22.021}, "sites": [["Al", "3a", 0, 0, 0], ["H", "18f", 0.0156, 0.403, 0.4754], ["H", "18f", 0.0175, 0.598, 0.9595], ["H", "18f", 0.0179, 0.2098, 0.1728], ["H", "18f", 0.0178, 0.7784, 0.6703], ["H", "18f", 0.0358, 0.1855, 0.3907], ["H", "18f", 0.0426, 0.7589, 0.5003], ["C", "18f", 0.0061, 0.2497, 0.3715], ["C", "18f", 0.0267, 0.2891, 0.1475], ["O", "18f", 0.0265, 0.8645, 0.9518], ["S", "18f", 0.0528, 0.4859, 0.7425], ["Cl", "3b", 0, 0, 0.5], ["Cl", "6c", 0, 0, 0.2491]]}}, "values": {"formation_energy_eV_per_atom": -0.439, "energy_above_hull_meV_per_atom": 134, "cohesive_energy_eV_per_atom": 3.87, "band_gap_eV": 4.42, "gap_is_direct": false, "least_direct_gap_eV": 4.44, "density_g_per_cm3": 1.53, "volume_Å3_per_atom": 10.22, "magnetic_order": "none", "covalent_groups_of_non_metals_per_formula_unit": {"C2H6OS": 6}, "dimensions_of_bonding": 0, "is_polar": false, "nearest_neighbours_Å": {"H–C": 1.09, "O–S": 1.55, "Al–O": 1.89, "H–Cl": 2.49}, "neighbours": {"Al": "6 O at 1.89 Å [AlO₆ octahedron]", "H1, H2, H3, H4, H5 and H6": "1 C at 1.09 to 1.10 Å", "C1 and C2": "3 H at 1.09 to 1.10 Å and 1 S at 1.77 to 1.78 Å", "O": "1 S at 1.55 Å and 1 Al at 1.89 Å (S–O–Al 124°)", "S": "1 O at 1.55 Å and 2 C at 1.77 and 1.78 Å", "Cl1": "6 H at 2.56 Å", "Cl2": "3 H at 2.49 Å"}, "lowest_mixture_of_other_formulas": [{"formula": "CH4", "space_group": "I-43m", "share_of_atoms": 0.469, "formation_energy_eV_per_atom": -0.258, "structure_is_from": "the Materials Project"}, {"formula": "AlCl3·6H2O", "space_group": "R-3c", "share_of_atoms": 0.344, "formation_energy_eV_per_atom": -1.316, "structure_is_from": "the Materials Project"}, {"formula": "C", "share_of_atoms": 0.094}, {"formula": "S", "share_of_atoms": 0.094}], "energy_above_that_mixture_meV_per_atom": 134}, "measured": ["Measured at 150 K: a = 10.376 Å and c = 22.021 Å (Acta Crystallographica E, 2003; COD 2202306). The relaxed volume is 4.4% smaller. In the measured cell, the relaxed fractional coordinates put every atom but H within 0.15 Å of its measured place, and every H within 0.25 Å. A measured place of H is often rough, above all where it was found with X-rays, which hardly see H and put it too near the atom that it is bonded to."], "notes_on_the_results": {"notes": ["DFT reaches this structure both by itself and after a learned potential has taken the relaxation's first steps. No distortion of lower symmetry was looked for, except any that an order of spins or orbitals brings, so the crystal may be unstable against one.", "The strongest bonds, judged by their lengths, form separate AlH₃₆C₁₂O₆S₆ groups and single Cl atoms, and the shortest contact between those is H–H at 2.43 Å. That joins two of one kind of part, and not parts of different kinds. Between atoms other than H it is C–C at 3.16 Å.", "The formation energy is relative to fcc Al, H₂ molecules, graphite, O₂ molecules, orthorhombic S₈ and Cl₂ molecules.", "No moments survive from a start with parallel spins.", "The band gap is indirect, from Γ to the zone-boundary point k = (0, 0.5, 1). The least direct gap lies at the zone-boundary point k = (0, 0.5, 1). Here k is in the reciprocal axes of the conventional cell."]}, "run_times": {"relaxation_and_ground_state": ["The learned potential PET-MAD, first guess at the structure, which DFT may not use (64 atoms): 19 s on 4 vCPUs (Intel Xeon).", "r²SCAN+rVV10 single point, 2 runs (64 atoms, 16 k-points, spin-polarised): 7 to 11 s each on 16 vCPUs.", "r²SCAN+rVV10 relaxation, 3 runs (64 atoms): from 10 s (4×4×4 k-mesh, 2 steps) to 23 s (16 k-points, 9 steps) on 16 vCPUs, summing to 48 s.", "r²SCAN+rVV10 single point with band energies, 2 runs (64 atoms, 3×3×3 k-mesh): 5 s (bands at 11 k-points) and 10 s (bands at 28 k-points) on 16 vCPUs (AMD EPYC).", "Together these used 23 vCPU-minutes."]}}